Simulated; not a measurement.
{"formula": "Ca3N2", "space_group": "Ia-3", "property": "vacancy", "of": {"defect": "Ca vacancy", "charge": 0}, "method": {"name": "r²SCAN supercell, relaxed in a fixed cell", "program": "dft", "known_error": "In 25 pure metals the vacancy's energy was 0.3 eV from the measured one on average and up to 1.1 eV off, and five vacancies other than O's in compounds with a gap were 0.2 to 1.1 eV too low; no alloy or metallic compound was checked, and of magnetic compounds only two oxides, whose O vacancies were 0.3 and 0.9 eV too high."}, "notes": ["It is in a supercell of 80 atoms that repeats every 11.4 Å.", "In the compound the chemical potential of Ca is at most its element's, and wherever it is lower, the vacancy costs less by as much.", "Only the neutral defect was calculated, though in a crystal with a gap a charged one may cost less.", "The remaining notes are on the crystal's structure and ground state.", "The gap in r²SCAN is typically 20 to 30% too narrow, by our tests."], "caution": "Some of these results are doubtful; see the notes after them.", "values": {"formation_energy_with_its_atom_put_in_its_element_eV": 4.77, "the_same_with_no_atom_moved_eV": 5.84, "element_as": "fcc Ca (space group Fm-3m)", "change_of_net_moment_muB": 2.0}, "structure": {"cell": {"a": 11.402}, "sites": [["Ca", "48e", 0.096, 0.1396, 0.6326], ["N", "8a", 0, 0, 0], ["N", "24d", 0.2893, 0, 0.25]], "relaxed_in": "r²SCAN", "starting_structure": "a calculated one from the Materials Project"}, "ground_state": {"method": "r²SCAN", "program": "dft", "energy_above_hull_meV_per_atom": 0, "magnetic_order": "none"}, "notes_on_the_results": {"notes": ["Relaxing moves the nearest atoms: 4 N by 0.18 to 0.32 Å outwards.", "The crystal's gap in r²SCAN is 1.54 eV, and the vacancy leaves 2.0 empty states in it, about 0.5 eV above the valence band. Its filled levels lie up to about 0.2 eV above the valence band.", "Many real oxides, nitrides and halides trap a hole on one or two anions beside a cation's vacancy, and a functional without exact exchange tends to spread it. So such a vacancy's empty levels may lie much deeper in the gap, and nothing here shows that it is a shallow acceptor.", "A learned potential (PET-OMat) gave DFT its first guess, and found no other low minimum by pushing the atoms around this vacancy. From the undistorted crystal, DFT reached the same energy. Four further starting structures for DFT had a new bond between two of the vacancy's anions. Those gave no clearly lower form."]}, "run_times": {"this_property": ["The learned potential PET-OMat, relaxations of a supercell with a vacancy (79 atoms, 1 defect position): 83 s on 16 vCPUs (AMD EPYC).", "r²SCAN relaxation in a fixed cell, 13 runs (4 k-points): from 18 s (79 atoms, 4 steps) to 2.3 min (79 atoms, spin-polarised, 11 steps) on 16 vCPUs (AMD EPYC), summing to 17 min.", "r²SCAN single point, 21 runs: from 9 s (40 atoms, 54 k-points) to 3.2 min (79 atoms, 3×3×3 k-mesh, spin-polarised) on 16 vCPUs, summing to 16 min.", "r²SCAN single point (40 atoms, 2×2×2 k-mesh): 13 s on 4 vCPUs (AMD EPYC).", "Together these used 9.2 vCPU-hours.", "Its runs, timed or not, include those on the perfect crystal, but not any shared ones behind its element's energy."]}}